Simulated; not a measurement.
{"formula": "Ba4As3", "space_group": "I-43d", "property": "plasma frequency and Fermi velocity", "method": {"name": "r²SCAN+rVV10", "program": "The DFT code and BoltzTraP2 26.3.1", "known_error": "In our tests on 28 metals, its plasma frequencies missed the measured ones by 13% in the median and were mostly too high, most of all in the magnets Fe and FeSn, at 1.7 and 2.6 times the measured."}, "notes": ["BoltzTraP2 interpolated the bands from 56 irreducible k-points. The sums over the Fermi surface are at 300 K, without spin–orbit coupling. The plasma frequency is Drude's, unscreened. All electrons are taken to have one mean free path λ, which isn't calculated. Correlations that make electrons heavier are left out.", "These are the figures of the magnetic order that is given, and can change much with that order."], "caution": "The crystal's structure or ground state is in some doubt; see the notes after the results.", "structure": {"cell": {"a": 9.913}, "sites": [["Ba", "16c", 0.0712, 0.0712, 0.0712], ["As", "12a", 0.375, 0, 0.25]], "relaxed_in": "r²SCAN+rVV10", "starting_structure": "a calculated one from the Materials Project"}, "values": {"plasma_frequency_eV": 1.41, "rms_fermi_velocity_1e5_m_per_s": 1.47, "resistivity_times_mean_free_path_1e-16_ohm_m2": 42.9, "spin_polarisation_of_current_percent": -1}, "ground_state": {"method": "r²SCAN+rVV10", "program": "dft", "energy_above_hull_meV_per_atom": 42, "magnetic_order": "ferromagnetic", "kind_of_order_is_decided_in_this_method": false}, "notes_on_the_results": {"notes": ["The mean plasma frequency is 1.00 eV for the majority spin and 1.01 eV for the minority spin, which add in squares. In these sums the two spins have 0.49 and 0.74 states per eV and atom, with root-mean-square velocities of 1.65 and 1.35 × 10⁵ m/s. With one relaxation time, the current's spin polarisation is 1%, in favour of the minority spin.", "The remaining notes are on the crystal's structure and ground state.", "DFT often gives a metal weak moments that the real one lacks, so this one's may not be real."]}, "run_times": {"this_property": ["r²SCAN+rVV10 single point with band energies, 5 runs (14 atoms, 6×6×6 k-mesh, spin-polarised): from 29 s (bands at 16 k-points) to 2.1 min (bands at 320 k-points) on 16 vCPUs (AMD EPYC), summing to 5.8 min.", "BoltzTraP2, band interpolation and Boltzmann transport, 3 runs (14 atoms, 16 bands): from 3 s (16 irreducible k-points) to 4 s (56 irreducible k-points) on 4 vCPUs (AMD EPYC), summing to 10 s.", "Together these used 93 vCPU-minutes."]}}